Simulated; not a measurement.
{"formula": "CaCuAs2O7", "space_group": "P2_1/c", "property": "electric field gradients and quadrupole couplings", "method": {"name": "r²SCAN+U (U = 3 eV on Cu)", "program": "dft", "known_error": "In our tests on 74 crystals, none a known magnet or with a U, 83 quadrupole couplings lay typically 10% from the measured ones, but small ones can be far off, and in four salts with nearly degenerate d orbitals Fe's Mössbauer splittings were mostly 1.6 to 3 times too large."}, "notes": ["The gradients are for atoms at rest. Vzz is the tensor's principal value of largest size. A coupling is the size of eQVzz/h, for the isotope's tabulated quadrupole moment Q (Stone, IAEA, INDC(NDS)-0833, 2021). A site's number counts its element's sites in the structure's order.", "The gradients are those of the magnetic state, whose order, uneven filling of the orbitals or slight distortion can give a site a gradient or an asymmetry that the structure's symmetry forbids. Where it makes a site's atoms differ, the largest is given. An NQR line leaves out the hyperfine field of that order, which would split it.", "The remaining notes are on the crystal's structure and ground state.", "In our tests on ten oxides and oxychlorides of divalent Cu, the gap in r²SCAN with a U missed measured ones by 0.4 eV on average, and was from 1.0 too narrow to 0.4 too wide.", "r²SCAN+U can choose the wrong magnetic order, or give one to a crystal that really has none."], "caution": "Some of these results are doubtful; see the notes after them.", "structure": {"cell": {"a": 7.234, "b": 8.932, "c": 9.275, "beta": 109.55}, "sites": [["Ca", "4e", 0.2495, 0.0658, 0.4432], ["Cu", "4e", 0.2135, 0.0522, 0.8171], ["As", "4e", 0.0211, 0.6992, 0.4545], ["As", "4e", 0.4189, 0.7385, 0.7342], ["O", "4e", 0.0025, 0.5886, 0.3044], ["O", "4e", 0.01, 0.6195, 0.9138], ["O", "4e", 0.153, 0.1786, 0.9651], ["O", "4e", 0.2486, 0.6407, 0.5809], ["O", "4e", 0.3477, 0.5816, 0.2159], ["O", "4e", 0.3681, 0.2295, 0.8005], ["O", "4e", 0.4256, 0.6432, 0.8902]], "relaxed_in": "r²SCAN+U (U = 3 eV on Cu)", "starting_structure": "a measured one from the Crystallography Open Database"}, "values": {"sites": {"Ca": {"Vzz_1e21_V_per_m2": 2.84, "asymmetry": 0.91, "isotope": "43Ca", "quadrupole_coupling_size_MHz": 2.8, "highest_NQR_line_MHz": 0.546}, "Cu": {"Vzz_1e21_V_per_m2": -18.2, "asymmetry": 0.33, "Vzz_axis": "at 81° to its shortest bond (to O)", "isotope": "63Cu", "quadrupole_coupling_size_MHz": 97.0, "highest_NQR_line_MHz": 49.4}, "As1": {"Vzz_1e21_V_per_m2": 12.0, "asymmetry": 0.19, "isotope": "75As", "quadrupole_coupling_size_MHz": 90.3, "highest_NQR_line_MHz": 45.4}, "As2": {"Vzz_1e21_V_per_m2": 12.8, "asymmetry": 0.22, "isotope": "75As", "quadrupole_coupling_size_MHz": 96.2, "highest_NQR_line_MHz": 48.5}, "O1": {"Vzz_1e21_V_per_m2": 12.9, "asymmetry": 0.53, "isotope": "17O", "quadrupole_coupling_size_MHz": 8.0, "highest_NQR_line_MHz": 2.29}, "O2": {"Vzz_1e21_V_per_m2": 13.0, "asymmetry": 0.16, "isotope": "17O", "quadrupole_coupling_size_MHz": 8.06, "highest_NQR_line_MHz": 2.4}, "O3": {"Vzz_1e21_V_per_m2": 13.6, "asymmetry": 0.24, "isotope": "17O", "quadrupole_coupling_size_MHz": 8.45, "highest_NQR_line_MHz": 2.51}, "O4": {"Vzz_1e21_V_per_m2": 14.6, "asymmetry": 0.63, "isotope": "17O", "quadrupole_coupling_size_MHz": 9.02, "highest_NQR_line_MHz": 2.54}, "O5": {"Vzz_1e21_V_per_m2": 14.3, "asymmetry": 0.34, "isotope": "17O", "quadrupole_coupling_size_MHz": 8.87, "highest_NQR_line_MHz": 2.6}, "O6": {"Vzz_1e21_V_per_m2": 13.3, "asymmetry": 0.45, "isotope": "17O", "quadrupole_coupling_size_MHz": 8.21, "highest_NQR_line_MHz": 2.38}, "O7": {"Vzz_1e21_V_per_m2": 14.2, "asymmetry": 0.09, "isotope": "17O", "quadrupole_coupling_size_MHz": 8.8, "highest_NQR_line_MHz": 2.64}}}, "ground_state": {"method": "r²SCAN+U", "program": "dft", "energy_above_hull_meV_per_atom": 8, "magnetic_order": "antiferromagnetic"}, "notes_on_the_results": {"notes": ["By Löwdin's projections, Cu's d orbitals hold 9.22 electrons, and dxy + dx²−y² − (dxz + dyz)/2 − dz² is −0.70, with z along the axis of Vzz. These counts move charge from anions to cations, so they compare only between sites with like neighbours, and to about 0.03 electron. A positive imbalance makes Vzz more positive, but uneven p orbitals, which aren't counted, often outweigh it.", "Where the asymmetry is near 1, Vzz's sign and axis say little.", "The remaining notes are on the crystal's structure and ground state.", "The electrons with a U may settle in several states, and this is the lowest that a search found in this cell."]}, "run_times": {"this_property": ["r²SCAN+U single point with electric field gradients (44 atoms, 72 k-points, spin-polarised): 2.3 min on 16 vCPUs (AMD EPYC).", "r²SCAN+U single point (44 atoms, 72 k-points, spin-polarised): 3.1 min on 16 vCPUs (AMD EPYC).", "Together these used 87 vCPU-minutes."]}}